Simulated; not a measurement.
{"formula": "RbNa2LaCl6", "space_group": "R3", "property": "spin–orbit splittings at the band edges", "method": {"name": "r²SCAN with spin–orbit coupling", "program": "dft", "known_error": "In our tests on 11 semiconductors with no atom heavier than tellurium, r²SCAN's split-off energies were typically 5% under the measured ones (in Carrier and Wei, arXiv:cond-mat/0403409), while its gaps are usually too narrow, and its spin splittings have had only one test against measurement (Sakano et al., arXiv:1205.3005)."}, "notes": ["The bands, and so the gap, were made self-consistent with spin–orbit coupling, with no atom moved.", "Coordinates of k are in the reciprocal axes of the conventional cell.", "The remaining notes are on the crystal's structure and ground state.", "The gap of a halide in r²SCAN+rVV10 is typically 25 to 35% too narrow, by our tests."], "structure": {"cell": {"a": 7.25, "c": 19.152}, "sites": [["Rb", "3a", 0, 0, 0], ["Na", "3a", 0, 0, 0.2133], ["Na", "3a", 0, 0, 0.7255], ["La", "3a", 0, 0, 0.5249], ["Cl", "9b", 0.0205, 0.3415, 0.7957], ["Cl", "9b", 0.0977, 0.7469, 0.2909]], "relaxed_in": "r²SCAN+rVV10", "starting_structure": "a calculated one from the Alexandria database"}, "values": {"r²SCAN_gap_without_the_coupling_eV": 5.06, "r²SCAN_gap_with_the_coupling_eV": 4.97, "valence_top_at": "near k = (0, 0.36, 0.64)", "conduction_bottom_at": "near k = (0, 0.06, 0.69)", "valence_spin_splitting_meV": 16, "conduction_spin_splitting_meV": 4}, "ground_state": {"method": "r²SCAN+rVV10", "program": "dft", "energy_above_hull_meV_per_atom": 66, "magnetic_order": "none"}, "notes_on_the_results": {"notes": ["Without the coupling, neither edge is a threefold level that lies clear of the other bands, so no split-off energy is given.", "Spins at the valence edge: the band's two branches lie 16 meV apart. The edge lies 0.183 Å⁻¹ from the zone-boundary point k = (0, 0.5, 1), where time reversal makes them meet, and 9.3 meV higher than the band there. The mean of the two branches is higher at the edge too, and without the coupling the edge already lies 0.17 Å⁻¹ from that point. So it has been moved by something besides the splitting, and no linear coefficient describes it. Close to that point the band's branches part by 2αk, with α of 0.07 eV Å roughly along [1 3 0], under 0.05 along [3 1 1], and next to nothing at right angles to both, which doesn't count as the edge's.", "Spins at the conduction edge: the band's two branches lie 4.4 meV apart. The edge is a valley away from the k-points at which time reversal makes them meet, so it has no linear coefficient."]}, "run_times": {"this_property": ["r²SCAN single point, 2 runs (10 atoms): 12 s (50 k-points) and 15 s (5×5×5 k-mesh) on 4 vCPUs (Intel Xeon).", "r²SCAN single point with band energies, 2 runs (10 atoms, 50 k-points): 17 s (bands at 26 k-points) and 22 s (bands at 41 k-points) on 4 vCPUs (Intel Xeon).", "r²SCAN+SOC single point with band energies (10 atoms, 50 k-points, with a search for the band edges over many further k-points): 67 s on 16 vCPUs (Intel Xeon).", "Together these used 22 vCPU-minutes."]}}